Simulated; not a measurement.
{"series": "Core levels of the products of the adsorption of the compounds SiX4 on bare TiN(100)", "what_changes": "the ligands", "about": "These values are gathered from the members' own records, and the series may have further members that aren't given here. A pair of members is compared in the methods that have both. The methods disagree on it if two put it in opposite orders, each by more than any stated margin, and it's otherwise too close to tell if one is within that margin. Signs are counted likewise. A percentage is null where the mean size is within the margin. Agreement between methods doesn't show that they're right.", "quantities": [{"quantity": "Si 2p3/2 binding energy from the Fermi level, in eV", "methods_and_checks": ["Plane-wave PAW DFT in VASP 6.6.1, as the difference of total energies with and without a core hole, corrected on a surface for the hole's periodic images. Each functional takes the same structure, which r²SCAN+rVV10 in our DFT code relaxed, mostly from a learned potential's proposal. Each element's binding energies are tied to one measured line, so the functionals' agreement on their size shows little, and it's their changes between members that test them. The runs have a frozen core, and on our test molecules r²SCAN's 2p shifts of Al, Si, P and S were on average 6 to 7% larger than all-electron PySCF's, by up to 0.6 eV, and some metals' were off by as large a share or more. A small shift whose initial- and final-state parts nearly cancel can be off by a larger one. A member with unlike atoms of an element gives the sort that its note names. Unless the quantity names an element, that atom can be of another element from one member to the next, as the one that binds comes first. Outside metals each face has its own zero, its vacuum level, so a change of binding energy between faces includes that of their potentials, and spectra wouldn't show it as it stands. Members can differ in their site and coverage, and their own records have the known errors."], "members": [{"member": "SiCl4", "note": "2p3/2 of Si in Cl3Si, bonded to 3 Cl, and to Ti of the surface; its sort is unchecked against measurements", "r²SCAN": 101.94, "RPBE": 101.81, "PBEsol": 101.84}, {"member": "SiBr4", "note": "2p3/2 of Si in Br3Si, bonded to 3 Br, and to Ti of the surface; its sort is unchecked against measurements", "r²SCAN": 101.65, "RPBE": 101.52, "PBEsol": 101.6}, {"member": "SiI4", "note": "2p3/2 of Si in I3Si, bonded to 3 I, and to Ti of the surface; its sort is unchecked against measurements", "r²SCAN": 101.03, "RPBE": 100.96, "PBEsol": 101.08}], "agreement": {"margin": 0.1, "all methods": {"on_each_member's_sign": {"agree": 3, "disagree": 0}, "on_each_pair's_order": {"agree": 3, "disagree": 0}}, "RPBE against r²SCAN": {"on_each_member's_sign": {"agree": 3, "disagree": 0}, "on_each_pair's_order": {"agree": 3, "disagree": 0}, "mean_difference": -0.11, "mean_absolute_difference_as_percent_of_the_mean_size": 0.1, "mean_absolute_difference_in_changes_between_members_as_percent_of_their_mean_size": 6.6}, "PBEsol against r²SCAN": {"on_each_member's_sign": {"agree": 3, "disagree": 0}, "on_each_pair's_order": {"agree": 3, "disagree": 0}, "mean_difference": -0.0333, "mean_absolute_difference_as_percent_of_the_mean_size": 0.1, "mean_absolute_difference_in_changes_between_members_as_percent_of_their_mean_size": 16.5}}}, {"quantity": "shift of the named atom's line from the free molecule's, in eV", "methods_and_checks": ["Plane-wave PAW DFT in VASP 6.6.1, as the difference of total energies with and without a core hole, corrected on a surface for the hole's periodic images. Each functional takes the same structure, which r²SCAN+rVV10 in our DFT code relaxed, mostly from a learned potential's proposal. Each element's binding energies are tied to one measured line, so the functionals' agreement on their size shows little, and it's their changes between members that test them. The runs have a frozen core, and on our test molecules r²SCAN's 2p shifts of Al, Si, P and S were on average 6 to 7% larger than all-electron PySCF's, by up to 0.6 eV, and some metals' were off by as large a share or more. A small shift whose initial- and final-state parts nearly cancel can be off by a larger one. A member with unlike atoms of an element gives the sort that its note names. Unless the quantity names an element, that atom can be of another element from one member to the next, as the one that binds comes first. Outside metals each face has its own zero, its vacuum level, so a change of binding energy between faces includes that of their potentials, and spectra wouldn't show it as it stands. Members can differ in their site and coverage, and their own records have the known errors."], "members": [{"member": "SiCl4", "note": "2p3/2 of Si in Cl3Si, bonded to 3 Cl, and to Ti of the surface; counted from free SiCl4's Si bonded to 4 Cl; its sort is unchecked against measurements", "r²SCAN": -5.55, "RPBE": -5.48, "PBEsol": -5.24}, {"member": "SiBr4", "note": "2p3/2 of Si in Br3Si, bonded to 3 Br, and to Ti of the surface; counted from free SiBr4's Si bonded to 4 Br; its sort is unchecked against measurements", "r²SCAN": -5.3, "RPBE": -5.18, "PBEsol": -4.97}, {"member": "SiI4", "note": "2p3/2 of Si in I3Si, bonded to 3 I, and to Ti of the surface; counted from free SiI4's Si bonded to 4 I; its sort is unchecked against measurements", "r²SCAN": -5.06, "RPBE": -4.92, "PBEsol": -4.73}], "agreement": {"margin": 0.1, "all methods": {"on_each_member's_sign": {"agree": 3, "disagree": 0}, "on_each_pair's_order": {"agree": 3, "disagree": 0}}, "RPBE against r²SCAN": {"on_each_member's_sign": {"agree": 3, "disagree": 0}, "on_each_pair's_order": {"agree": 3, "disagree": 0}, "mean_difference": 0.11, "mean_absolute_difference_as_percent_of_the_mean_size": 2.1, "mean_absolute_difference_in_changes_between_members_as_percent_of_their_mean_size": 14.3}, "PBEsol against r²SCAN": {"on_each_member's_sign": {"agree": 3, "disagree": 0}, "on_each_pair's_order": {"agree": 3, "disagree": 0}, "mean_difference": 0.323, "mean_absolute_difference_as_percent_of_the_mean_size": 6.1, "mean_absolute_difference_in_changes_between_members_as_percent_of_their_mean_size": 4.1}}}, {"quantity": "shift from the substrate's own line, of a surface atom that the species has changed, in eV", "methods_and_checks": ["Plane-wave PAW DFT in VASP 6.6.1, as the difference of total energies with and without a core hole, corrected on a surface for the hole's periodic images. Each functional takes the same structure, which r²SCAN+rVV10 in our DFT code relaxed, mostly from a learned potential's proposal. Each element's binding energies are tied to one measured line, so the functionals' agreement on their size shows little, and it's their changes between members that test them. The runs have a frozen core, and on our test molecules r²SCAN's 2p shifts of Al, Si, P and S were on average 6 to 7% larger than all-electron PySCF's, by up to 0.6 eV, and some metals' were off by as large a share or more. A small shift whose initial- and final-state parts nearly cancel can be off by a larger one. A member with unlike atoms of an element gives the sort that its note names. Unless the quantity names an element, that atom can be of another element from one member to the next, as the one that binds comes first. Outside metals each face has its own zero, its vacuum level, so a change of binding energy between faces includes that of their potentials, and spectra wouldn't show it as it stands. Members can differ in their site and coverage, and their own records have the known errors."], "members": [{"member": "SiCl4", "note": "2p3/2 of surface Ti bonded to 5 N, and to Cl of the species; its sort is unchecked against measurements", "r²SCAN": 0.24, "RPBE": 0.2, "PBEsol": 0.2}, {"member": "SiBr4", "note": "2p3/2 of surface Ti bonded to 5 N, and to Br of the species; its sort is unchecked against measurements", "r²SCAN": 0.23, "RPBE": 0.19, "PBEsol": 0.19}, {"member": "SiI4", "note": "2p3/2 of surface Ti bonded to 5 N, and to Si of the species; its sort is unchecked against measurements", "r²SCAN": 0.01, "RPBE": -0.03, "PBEsol": -0.05}], "agreement": {"margin": 0.1, "all methods": {"on_each_member's_sign": {"agree": 2, "disagree": 0, "too_close_to_tell": 1}, "on_each_pair's_order": {"agree": 2, "disagree": 0, "too_close_to_tell": 1}}, "RPBE against r²SCAN": {"on_each_member's_sign": {"agree": 2, "disagree": 0, "too_close_to_tell": 1}, "on_each_pair's_order": {"agree": 2, "disagree": 0, "too_close_to_tell": 1}, "mean_difference": -0.04, "mean_absolute_difference_as_percent_of_the_mean_size": 25.0, "mean_absolute_difference_in_changes_between_members_as_percent_of_their_mean_size": 0.0}, "PBEsol against r²SCAN": {"on_each_member's_sign": {"agree": 2, "disagree": 0, "too_close_to_tell": 1}, "on_each_pair's_order": {"agree": 2, "disagree": 0, "too_close_to_tell": 1}, "mean_difference": -0.0467, "mean_absolute_difference_as_percent_of_the_mean_size": 29.2, "mean_absolute_difference_in_changes_between_members_as_percent_of_their_mean_size": 8.7}}}]}